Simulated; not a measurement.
{"formula": "Na3Mg(CO3)2Cl", "space_group": "Fd-3", "property": "band gap", "method": {"name": "HSE06, without phonons or spin–orbit coupling, but for the values that name the coupling", "program": "dft"}, "values": {"band_gap_eV": 6.05, "gap_type": "direct", "valence_top_at": "Γ", "conduction_bottom_at": "Γ", "least_direct_gap_eV": 6.05, "band_gap_with_spin_orbit_eV": 6.05}, "structure": {"origin_choice": 2, "cell": {"a": 14}, "sites": [["Na", "48f", 0.3981, 0.125, 0.125], ["Mg", "16c", 0, 0, 0], ["C", "32e", 0.2169, 0.2169, 0.2169], ["O", "96g", 0.014, 0.1046, 0.2711], ["Cl", "16d", 0.5, 0.5, 0.5]], "relaxed_in": "r²SCAN", "starting_structure": "a measured one from the Crystallography Open Database"}, "ground_state": {"method": "r²SCAN", "program": "dft", "energy_above_hull_meV_per_atom": 0, "band_gap_eV": 4.89, "magnetic_order": "none"}, "notes_on_the_results": {"notes": ["Spin–orbit coupling doesn't change the gap in r²SCAN on this structure, and so is taken not to change HSE06's."], "on_the_method": {"known_error": "In our tests on 19 crystals other than halides to which it gave over 6 eV, HSE06 missed the measured gap, mostly an edge of absorption, by 0.65 eV on average, and was usually too narrow."}}, "run_times": {"this_property": ["HSE06 single point (52 atoms, 2×2×2 k-mesh): 17 s on 16 vCPUs (AMD EPYC).", "r²SCAN+SOC single point with band energies (52 atoms, 16 k-points, with a search for the band edges over many further k-points): 13 s on 16 vCPUs (AMD EPYC).", "Together these used 8.0 vCPU-minutes.", "Of these, the runs added for a study of the band edges with spin–orbit coupling (methods run: r²SCAN+SOC) used 3.5 vCPU-minutes.", "A calculation may also rest on runs that weren't added for it."]}}